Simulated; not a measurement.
{"subject": "Diffusion of one B adatom on Ta(110)", "series": ["Adatoms on Ta(110), in which the adatom changes", "B adatoms on metals' bcc (110) faces, in which the substrate's metal changes"], "substrate": "The cell has Ta₆₄ and one adatom, in 11.41 × 11.41 Å at 109°, and is 22.5 Å high. It was cut from the bcc crystal (a = 3.294 Å in r²SCAN+rVV10), with close-packed rows along x, and its lowest 32 atoms are held. The clean slab was relaxed in each semilocal method, also from one random shake, which found nothing lower by over 0.02 eV. No other reconstruction was tried, whatever the real face does.", "method": {"r²SCAN+rVV10": "Plane-wave PAW in the DFT code, with a cutoff of 450 eV (the middle of a smooth one), 3 × 3 k-points centred on Γ, Gaussian smearing of 0.15 eV extrapolated to zero, and a dipole correction. Sites and saddles were run without spin, unless a test of each found a lower magnetic state. Each site and saddle is converged to 0.03 eV/Å on DFT's own forces, and each saddle's DFT curvature along its path is negative or nearly zero, unless a doubt says otherwise. Forces had an SCF tolerance of 1e-6 eV an atom, which is looser than the default. Each energy had the default, and the program's search for lower electronic states.", "PBEsol": "Converged in the same way at its own lattice constant (-0.4%), with a cutoff of 420 eV. Its points began at r²SCAN+rVV10's, and it had no search of its own for other sites or paths.", "RPBE": "Converged in the same way at its own lattice constant (+1.4%), with a cutoff of 420 eV. Its points began at r²SCAN+rVV10's, and it had no search of its own for other sites or paths.", "search": "The learned potential PET-MAD-S v1.6.0 and then PET-OMat-S v1.0.0, corrected to this case's 16 r²SCAN+rVV10 points, proposed the structures. From 6 unlike places it found 1 site and traced 3 paths between sites. Exchange with the surface's atoms isn't covered. Every energy here is DFT's, but which sites a saddle joins, and the stability of each point in other directions, rest on that corrected potential.", "left_out": "The energies have no zero-point or thermal part, and no spin–orbit coupling. The cell is neutral, and the surface has no defects but those named."}, "known_errors": ["Against 87 measured barriers on flat faces, mostly of metals, r²SCAN+rVV10's median error is 26% (0.08 eV), more often too high than too low, which misses our mark of 20%. Between cases that share an adatom or a substrate and differ by over 0.1 eV, it has the right order in 169 of 186 pairs, with a mean error of 47% of the mean difference. The measurements have errors too, and those of different laboratories sometimes differ severalfold. On the 67 that all three have, the median errors are 25% in r²SCAN+rVV10, 26% in PBEsol and 19% in RPBE.", "Against 26 measured adsorption energies of metal atoms, nearly all on metals, r²SCAN+rVV10's median error is 26% (0.53 eV; always guessing the measured median gives 15%), and it binds too strongly in 21. That misses our mark of 10%.", "A harder search from other starts, begun on another potential, was made for 24 random cases of this sort. It changed none of 31 barriers by over 0.03 eV, and 2 more had a value in only one of the searches. Rearranged structures are only met by chance, and it met one over 0.1 eV below the usual search's lowest in 1 of those cases. In one its lowest site was 1.6 eV (20%) higher.", "In 15 random cases on flat metals, two more layers with a finer k-mesh and more vacuum changed barriers by a mean of 0.01 eV (2% of their mean size) and at most 0.03 eV, and adsorption energies by a mean of 0.04 eV (1% or less of their mean size) and at most 0.14 eV. In 1 case the larger cell gave no barrier. In one more the two cells' lowest sites were unlike structures, 2.8 eV apart.", "In 11 random cases on flat metals, a wider cell changed barriers by a mean of 0.01 eV (3% of their mean size) and at most 0.07 eV, and adsorption energies by a mean of 0.04 eV (1% of their mean size) and at most 0.11 eV. In one more the two cells' lowest sites were unlike structures, 1.1 eV apart."], "meanings": "An adsorption energy is from the clean slab and the free atom, and is negative where the atom binds. A barrier for hopping is the highest saddle on the lowest route that was found from the adatom's lowest site to a copy of it, less that site's energy. A structure counts as rearranged, and not as a site, if an atom of the slab has left its place, or if the adatom lies over 2 Å below where it would touch the slab from above (by covalent radii).", "energies_eV": {"barrier for hopping, in the easiest direction": {"r²SCAN+rVV10": 1.075, "PBEsol": 1.065, "RPBE": 1.071}, "adsorption energy": {"r²SCAN+rVV10": -6.666, "PBEsol": -6.852, "RPBE": -6.166}}, "agreement_between_methods": ["The barrier for hopping spans 0.010 eV among these 3 methods, or 1% of their mean size.", "The adsorption energy spans 0.686 eV among these 3 methods, or 10% of their mean size.", "They agree on the sign of each energy that more than one of them gives."], "rates_per_second": {"about": "At 25, 100, 250 and 400 °C, for crossing one copy of that saddle from the site that its barrier counts from, by transition-state theory with no tunnelling or recrossing. Every method takes r²SCAN+rVV10's prefactors, which treat the adatom alone, on a held slab, as a quantum harmonic oscillator. The prefactors haven't been checked against measurements, and an error of 0.1 eV in a barrier changes a rate 49-fold at 25 °C and 5.6-fold at 400 °C.", "hopping, in the easiest direction": {"prefactor": "9.7e12, 9.3e12, 9.0e12, 8.8e12 (from vibrations of 8.7, 14.8 and 22.4 THz at the site, and 18.1 and 18.7 THz across the saddle)", "r²SCAN+rVV10": "6.5e-6, 2.8e-2, 3.9e2, 7.9e4", "PBEsol": "9.6e-6, 3.8e-2, 4.9e2, 9.4e4", "RPBE": "7.6e-6, 3.2e-2, 4.3e2, 8.5e4", "fastest_over_slowest": "1.5, 1.4, 1.2, 1.2"}}, "routes_in_r²SCAN+rVV10": {"barrier for hopping, in the easiest direction": "Routes of this height span the whole plane. On the corrected potential one of them has 1 move, of 2.9 Å, and advances by (2.9, 0.0) Å."}, "sites_and_saddles_in_r²SCAN+rVV10": {"lowest site": {"place": "a long bridge (the lattice's own site)", "nearest_neighbours_A": "2 Ta at 2.14, 2 Ta at 2.29", "height_over_the_clean_slab's_outermost_atom_A": 0.57, "most_displaced_atom_of_the_slab": "Ta, by 0.43 Å", "adatom's_Bader_charge_e": -1.45, "adatom's_Hirshfeld_moment_muB": 0.0, "change_in_the_work_function_eV": 0.05, "atoms_around_the_adatom_A": "B 0.00 0.00 0.00; Ta -1.20 -1.69 -0.51; Ta 1.20 1.69 -0.51; Ta -1.81 1.28 -0.55; Ta 1.81 -1.28 -0.55; Ta 0.00 0.00 -2.65; Ta -2.85 -0.04 -2.77; Ta -0.92 2.70 -2.77; Ta 0.92 -2.70 -2.77; Ta 2.85 0.04 -2.77; Ta -3.93 -1.36 -0.55; Ta 0.03 -4.15 -0.55; Ta -0.03 4.16 -0.55; Ta 3.93 1.36 -0.56"}, "saddle of the hop": {"energy_over_the_lowest_site_eV": 1.075, "place": "a threefold site", "nearest_neighbours_A": "1 Ta at 2.11, 2 Ta at 2.13, 1 Ta at 2.19", "height_over_the_clean_slab's_outermost_atom_A": -0.26, "most_displaced_atom_of_the_slab": "Ta, by 0.47 Å", "adatom's_Bader_charge_e": -1.43, "adatom's_Hirshfeld_moment_muB": 0.0, "change_in_the_work_function_eV": -0.05, "adatom's_rough_share_of_the_motion_along_the_path": 0.56, "atoms_around_the_adatom_A": "B 0.00 0.00 0.00; Ta 1.68 -1.19 0.44; Ta -1.78 -1.11 0.39; Ta 0.45 2.05 0.39; Ta -0.63 0.44 -2.05; Ta 0.39 -2.26 -1.88; Ta 2.26 0.38 -1.88; Ta -2.45 1.73 0.26; Ta -0.52 -3.72 0.26; Ta 3.34 1.73 0.26; Ta -2.49 -2.31 -1.98; Ta 1.35 3.12 -1.98; Ta -1.51 3.10 -1.96; Ta -3.43 0.39 -1.96"}}, "clean_surface": {"work_function_eV": {"r²SCAN+rVV10": 4.99, "PBEsol": 4.88, "RPBE": 4.65}, "top_layer's_d_band_centre_from_the_Fermi_level_eV": {"r²SCAN+rVV10": {"Ta": 1.23}}}, "free_atom": {"moment_muB": {"r²SCAN+rVV10": 1.0, "PBEsol": 1.0, "RPBE": 1.0}}, "run_times": ["r²SCAN+rVV10 relaxation of a bulk metal in the DFT code (1 atoms): 12 s on 8 vCPUs (AMD EPYC).", "r²SCAN+rVV10 relaxation of a clean slab (64 atoms): 846 s on 16 vCPUs (AMD EPYC).", "search for sites and paths on the learned potential PET-MAD-S v1.6.0 (65 atoms): 159 s on 8 vCPUs (AMD EPYC).", "r²SCAN+rVV10 single points that steer the search in the DFT code, 3 runs (65 atoms): 106 to 466 s each on 16 vCPUs (AMD EPYC, Intel Xeon).", "search for sites and paths on the learned potential PET-OMat-S v1.0.0, corrected to the DFT points so far, 3 runs (65 atoms): 111 to 172 s each on 8 vCPUs (AMD EPYC, Intel Xeon).", "r²SCAN+rVV10 points that settle a minimum, and its search for lower states, in the DFT code (65 atoms): 1,884 s on 16 vCPUs (Intel Xeon).", "r²SCAN+rVV10 points that settle a saddle, and its search for lower states, in the DFT code, 2 runs (65 atoms): 1,823 to 2,255 s each on 16 vCPUs (AMD EPYC, Intel Xeon).", "r²SCAN+rVV10 single point of a clean slab, with the search for lower states, in the DFT code (64 atoms): 767 s on 16 vCPUs (AMD EPYC).", "r²SCAN+rVV10 states of a free atom in the DFT code (1 atoms): 117 s on 8 vCPUs (AMD EPYC).", "r²SCAN+rVV10 single points for the adatom's vibrations in the DFT code, 2 runs (65 atoms): 585 to 668 s each on 16 vCPUs (AMD EPYC 9755, Intel Xeon).", "PBEsol relaxation of a bulk metal in the DFT code (1 atoms): 8 s on 8 vCPUs (AMD EPYC).", "PBEsol relaxation of a clean slab, 2 runs (64 atoms): 30 to 420 s each on 16 vCPUs (AMD EPYC).", "PBEsol single point of a clean slab, with the search for lower states, in the DFT code (64 atoms): 391 s on 16 vCPUs (AMD EPYC).", "PBEsol states of a free atom in the DFT code (1 atoms): 43 s on 8 vCPUs (AMD EPYC).", "PBEsol points that settle a minimum, and its search for lower states, in the DFT code (65 atoms): 584 s on 16 vCPUs (Intel Xeon).", "PBEsol points that settle a saddle, and its search for lower states, in the DFT code, 2 runs (65 atoms): 1,434 to 1,830 s each on 16 vCPUs (Intel Xeon).", "RPBE relaxation of a bulk metal in the DFT code (1 atoms): 9 s on 8 vCPUs (AMD EPYC).", "RPBE relaxation of a clean slab, 2 runs (64 atoms): 38 to 529 s each on 16 vCPUs (AMD EPYC).", "RPBE single point of a clean slab, with the search for lower states, in the DFT code (64 atoms): 413 s on 16 vCPUs (AMD EPYC).", "RPBE states of a free atom in the DFT code (1 atoms): 189 s on 8 vCPUs (Intel Xeon).", "RPBE points that settle a minimum, and its search for lower states, in the DFT code (65 atoms): 457 s on 16 vCPUs (AMD EPYC).", "RPBE points that settle a saddle, and its search for lower states, in the DFT code, 2 runs (65 atoms): 1,041 to 1,931 s each on 16 vCPUs (Intel Xeon)."]}